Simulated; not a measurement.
{"material": "amorphous HfSiO₄ on Si", "family": "amorphous insulators on silicon, germanium and other cubic channels", "design": {"channel": "Si", "host": "Hf", "guest": "Si", "share": 0.5, "nitrogen": 0}, "what": "one periodic stack of amorphous HfSiO₄ and Si(001), with two interfaces", "formula": "Hf20O96Si108", "method": "A stack is periodic, with two abrupt interfaces on Si(001), and has no native oxide, interlayer, hydrogen or fixed charge. The insulator has just enough extra anions to take the electrons of the faces' cut bonds. The insulator was melted and quenched between the faces by the learned potential PET-MAD, with every mass set to 25 u, under restraints that keep the channel whole, its back bonds free of anions, the anions apart and the film unpolarised. Then r²SCAN relaxed it for up to about eight steps at one k-point, with the channel's inner planes held, and lined up the two sides by the potentials at their atoms. The insulator's edges are medians over 6 cells of the glass alone, which PET-MAD quenched and r²SCAN relaxed. They are from PBE0 with 1/ε∞ of exact exchange, in one snapshot of PET-MAD's zero-point and 300 K vibrations. The channel's edges are HSE06's at r²SCAN's lattice, with the valence edge raised as spin–orbit coupling raises r²SCAN's. The code is our DFT code, but for the channel's lattice and spin–orbit shift and the glass's ε∞, which are VASP's.", "check_against_measurements": {"summary": "This method failed its check, against internal photoemission from one group on 12 channels and photoemission from seven groups on silicon. Between channels, a change in the insulator's conduction edge over the channel's valence edge was 0.68 eV off (root mean square), where 0.5 was allowed and predicting no change gives 0.70. A change of insulator was 0.69 eV off for electrons, against 0.64, and 0.87 for holes, against 0.92. Without silica, both were about twice as far off as predicting no change. Against internal photoemission, the conduction edges of insulators other than silica lay 0.5 eV too low on silicon, on average, and 0.5 eV too high on germanium. Barriers for holes were 0.7 eV too high on average, and Al₂O₃'s and HfO₂'s on silicon 0.9 to 2.3 eV too high. Nine of the alloy channels weren't compared, SiGe among them. The channel's gap, which the barrier for electrons subtracts, is unchecked, as are the density, the permittivity and the bonds.", "properties": {}}, "caveats": ["The potential feels no long-range field, and it sets where the ions near the interface end up, and so the interface's dipole. Melting eight pairs again in r²SCAN moved their mean barriers by up to 0.7 eV, and the standard errors leave that out.", "A stack has a gap if r²SCAN gives it over 0.3 eV at its one k-point. The others are averaged in, and the mean is unsound if they are the majority.", "By our own rule, a cell is partly crystallised if its cations' strongest Bragg peak is over half a perfect crystal's. Glassy ones have 0.15 to 0.4 of it, and some lie between.", "The hybrid's gaps of these glasses can miss those of real films by about 2 eV either way. Silica's is 9.9 eV against a measured 8.9 (Afanas'ev and Stesmans, 2000)."], "against_photoemission": "This very pair wasn't compared. In the check's Si₀.₆Hf₀.₄O₂ on Si, the insulator's conduction edge over the channel's valence edge is 0.28 eV above one group's measured value, and the barrier for holes is 1.22 eV above one group's measured value. This design may miss by another amount.", "this_stack": {"electron_barrier_ev": 2.265, "hole_barrier_ev": 4.179, "r2scan_gap_at_one_k_point_ev": 1.224}, "mean_of_all_stacks": {"electron_barrier_ev": 2.075, "hole_barrier_ev": 4.368, "percent_with_a_gap": 100.0}, "partly_crystallised": false, "strongest_bragg_peak_of_the_cations": 0.2, "mean_atom_of_the_channel_faces": {"bonds_to_insulator_anions": 2.0, "bonds_to_insulator_cations": 0.0, "bonds_along_the_face": 0.0, "share_with_under_four_bonds": 0.0}, "largest_force_left_ev_angstrom": 0.108, "quench_ps": 13.8, "structure_from_learned_potential": {"lattice_angstrom": [[10.88, 0.0, 0.0], [0.0, 10.88, 0.0], [0.0, 0.0, 33.882]], "sites_fractional": [["Si", 0.0263, 0.034, 0.4018], ["Si", 0.2386, 0.2335, 0.4039], ["Si", 0.9701, 0.4768, 0.4078], ["Si", 0.2753, 0.77, 0.4036], ["Si", 0.4821, 0.9722, 0.3953], ["Si", 0.7776, 0.2559, 0.4017], ["Si", 0.5295, 0.5177, 0.4008], ["Si", 0.7193, 0.736, 0.4004], ["Si", 0.1241, 0.3786, 0.3662], ["Si", 0.3745, 0.1263, 0.3615], ["Si", 0.1254, 0.875, 0.365], ["Si", 0.3768, 0.6222, 0.3633], ["Si", 0.6322, 0.3694, 0.3627], ["Si", 0.883, 0.126, 0.3588], ["Si", 0.6196, 0.8661, 0.3555], ["Si", 0.8732, 0.6251, 0.3654], ["Si", 0.0059, 0.2558, 0.3211], ["Si", 0.248, 0.9994, 0.322], ["Si", 0.999, 0.75, 0.324], ["Si", 0.2481, 0.4993, 0.3234], ["Si", 0.5013, 0.251, 0.322], ["Si", 0.7512, 0.9993, 0.3208], ["Si", 0.4931, 0.7425, 0.3188], ["Si", 0.7527, 0.5, 0.3223], ["Si", 0.125, 0.125, 0.281], ["Si", 0.375, 0.375, 0.281], ["Si", 0.125, 0.625, 0.281], ["Si", 0.375, 0.875, 0.281], ["Si", 0.625, 0.125, 0.281], ["Si", 0.875, 0.375, 0.281], ["Si", 0.625, 0.625, 0.281], ["Si", 0.875, 0.875, 0.281], ["Si", 0.0, 0.0, 0.2408], ["Si", 0.25, 0.25, 0.2408], ["Si", 0.0, 0.5, 0.2408], ["Si", 0.25, 0.75, 0.2408], ["Si", 0.5, 0.0, 0.2408], ["Si", 0.75, 0.25, 0.2408], ["Si", 0.5, 0.5, 0.2408], ["Si", 0.75, 0.75, 0.2408], ["Si", 0.125, 0.375, 0.2007], ["Si", 0.375, 0.125, 0.2007], ["Si", 0.125, 0.875, 0.2007], ["Si", 0.375, 0.625, 0.2007], ["Si", 0.625, 0.375, 0.2007], ["Si", 0.875, 0.125, 0.2007], ["Si", 0.625, 0.875, 0.2007], ["Si", 0.875, 0.625, 0.2007], ["Si", 0.0, 0.25, 0.1606], ["Si", 0.25, 0.0, 0.1606], ["Si", 0.0, 0.75, 0.1606], ["Si", 0.25, 0.5, 0.1606], ["Si", 0.5, 0.25, 0.1606], ["Si", 0.75, 0.0, 0.1606], ["Si", 0.5, 0.75, 0.1606], ["Si", 0.75, 0.5, 0.1606], ["Si", 0.125, 0.125, 0.1204], ["Si", 0.375, 0.375, 0.1204], ["Si", 0.125, 0.625, 0.1204], ["Si", 0.375, 0.875, 0.1204], ["Si", 0.625, 0.125, 0.1204], ["Si", 0.875, 0.375, 0.1204], ["Si", 0.625, 0.625, 0.1204], ["Si", 0.875, 0.875, 0.1204], ["Si", 0.0021, 0.9972, 0.0787], ["Si", 0.2484, 0.2494, 0.0778], ["Si", 0.0002, 0.4954, 0.0792], ["Si", 0.2577, 0.7428, 0.0811], ["Si", 0.4931, 0.0068, 0.0812], ["Si", 0.7593, 0.2386, 0.081], ["Si", 0.5005, 0.499, 0.0798], ["Si", 0.7499, 0.7481, 0.0802], ["Si", 0.1215, 0.3685, 0.0359], ["Si", 0.3694, 0.1226, 0.0365], ["Si", 0.1342, 0.8673, 0.0425], ["Si", 0.3757, 0.6188, 0.0373], ["Si", 0.6304, 0.3657, 0.0455], ["Si", 0.873, 0.1108, 0.0355], ["Si", 0.6156, 0.8753, 0.0449], ["Si", 0.8688, 0.6176, 0.0396], ["Si", 0.9718, 0.2615, 0.9957], ["Si", 0.2683, 0.967, 0.9977], ["Si", 0.0234, 0.723, 0.0063], ["Si", 0.2263, 0.518, 0.9969], ["Si", 0.5275, 0.2309, 0.0035], ["Si", 0.7106, 0.0034, 0.9992], ["Si", 0.4842, 0.7721, 0.0021], ["Si", 0.7619, 0.4662, 0.0019], ["O", 0.2314, 0.7244, 0.447], ["O", 0.7708, 0.3273, 0.8332], ["Si", 0.6841, 0.3311, 0.7942], ["Si", 0.2322, 0.5681, 0.6677], ["O", 0.9509, 0.7447, 0.6552], ["O", 0.102, 0.9238, 0.5006], ["O", 0.5649, 0.0118, 0.4321], ["O", 0.7549, 0.1721, 0.4404], ["Si", 0.9635, 0.5364, 0.4992], ["O", 0.2348, 0.514, 0.8484], ["O", 0.5429, 0.9166, 0.7025], ["O", 0.9695, 0.4297, 0.889], ["O", 0.0217, 0.7034, 0.9004], ["O", 0.3441, 0.2559, 0.6249], ["O", 0.0933, 0.8459, 0.5978], ["O", 0.546, 0.5708, 0.5398], ["O", 0.5711, 0.8165, 0.8979], ["O", 0.8588, 0.9673, 0.5085], ["O", 0.9741, 0.168, 0.7747], ["O", 0.2021, 0.455, 0.6379], ["Hf", 0.8674, 0.5583, 0.7728], ["O", 0.1912, 0.0144, 0.9596], ["Hf", 0.5622, 0.1643, 0.5326], ["O", 0.928, 0.3972, 0.758], ["Hf", 0.0545, 0.5661, 0.8661], ["O", 0.7457, 0.2441, 0.7605], ["O", 0.3746, 0.6557, 0.9001], ["O", 0.8697, 0.3676, 0.4144], ["O", 0.7175, 0.2874, 0.9185], ["O", 0.4785, 0.4476, 0.4396], ["O", 0.9513, 0.9304, 0.8074], ["O", 0.6227, 0.1214, 0.9915], ["Si", 0.022, 0.9757, 0.6011], ["Si", 0.2865, 0.1826, 0.8613], ["O", 0.3553, 0.3163, 0.7398], ["O", 0.6818, 0.4856, 0.9615], ["O", 0.1921, 0.9946, 0.7893], ["O", 0.6422, 0.9966, 0.5082], ["O", 0.5378, 0.8312, 0.7792], ["O", 0.5821, 0.7293, 0.9678], ["O", 0.1905, 0.4807, 0.7682], ["O", 0.3768, 0.8779, 0.412], ["O", 0.3717, 0.4678, 0.5831], ["O", 0.0598, 0.8148, 0.7244], ["Si", 0.4861, 0.8167, 0.7326], ["Hf", 0.8236, 0.7809, 0.6172], ["O", 0.1343, 0.1299, 0.4161], ["O", 0.4492, 0.0533, 0.7722], ["Hf", 0.8668, 0.1548, 0.6516], ["O", 0.7901, 0.745, 0.9192], ["O", 0.1017, 0.0807, 0.5782], ["Hf", 0.5769, 0.6362, 0.7852], ["O", 0.911, 0.247, 0.6025], ["O", 0.3229, 0.9632, 0.6165], ["Si", 0.2572, 0.5628, 0.8028], ["Si", 0.4625, 0.741, 0.8735], ["O", 0.4188, 0.1255, 0.8474], ["Hf", 0.0685, 0.0696, 0.9192], ["O", 0.2962, 0.7628, 0.5453], ["O", 0.6242, 0.627, 0.4156], ["Si", 0.9928, 0.0184, 0.492], ["O", 0.3384, 0.8267, 0.7316], ["Hf", 0.8574, 0.2921, 0.8818], ["O", 0.3787, 0.8691, 0.9852], ["O", 0.7078, 0.8322, 0.6559], ["O", 0.3005, 0.287, 0.4444], ["O", 0.71, 0.0974, 0.5667], ["Hf", 0.0548, 0.0783, 0.8165], ["Si", 0.8918, 0.2583, 0.7477], ["O", 0.5432, 0.2997, 0.8018], ["Si", 0.318, 0.4563, 0.7429], ["O", 0.5308, 0.4416, 0.9015], ["O", 0.6823, 0.98, 0.8234], ["Hf", 0.2867, 0.1199, 0.5912], ["O", 0.9536, 0.0065, 0.4445], ["O", 0.9916, 0.0258, 0.645], ["Si", 0.4667, 0.4467, 0.5464], ["Hf", 0.7071, 0.6479, 0.5422], ["O", 0.758, 0.8253, 0.4366], ["Hf", 0.2673, 0.8015, 0.6012], ["O", 0.9996, 0.2085, 0.9513], ["O", 0.2158, 0.703, 0.8018], ["O", 0.9568, 0.9337, 0.9099], ["O", 0.4018, 0.1074, 0.5487], ["O", 0.7523, 0.7079, 0.791], ["O", 0.5579, 0.3327, 0.5551], ["Hf", 0.787, 0.8904, 0.7867], ["O", 0.9078, 0.2334, 0.701], ["O", 0.9671, 0.1518, 0.8692], ["Si", 0.931, 0.7946, 0.9238], ["O", 0.187, 0.3057, 0.5746], ["O", 0.2303, 0.2261, 0.8182], ["Hf", 0.0159, 0.2639, 0.5559], ["O", 0.8733, 0.373, 0.9891], ["O", 0.8833, 0.9407, 0.5837], ["O", 0.7167, 0.066, 0.6671], ["O", 0.6893, 0.4788, 0.7797], ["O", 0.9617, 0.7979, 0.9704], ["O", 0.7106, 0.9329, 0.9562], ["Si", 0.7553, 0.971, 0.546], ["Hf", 0.1799, 0.7609, 0.5016], ["Si", 0.6625, 0.8056, 0.9351], ["O", 0.5158, 0.2357, 0.4799], ["O", 0.5249, 0.6512, 0.8404], ["O", 0.5093, 0.3075, 0.9624], ["O", 0.9766, 0.5953, 0.8173], ["O", 0.7818, 0.6221, 0.5927], ["O", 0.003, 0.5191, 0.4526], ["Hf", 0.7269, 0.9973, 0.4562], ["O", 0.7117, 0.8283, 0.5573], ["Hf", 0.1908, 0.8388, 0.7631], ["O", 0.3289, 0.5235, 0.7013], ["Si", 0.002, 0.7051, 0.6978], ["O", 0.3801, 0.4154, 0.5079], ["Hf", 0.5019, 0.9718, 0.8216], ["Si", 0.6129, 0.3785, 0.9352], ["Si", 0.4204, 0.3419, 0.4679], ["O", 0.8948, 0.6429, 0.7237], ["O", 0.7676, 0.9261, 0.7298], ["O", 0.2967, 0.2954, 0.8912], ["O", 0.2896, 0.6795, 0.6428], ["Si", 0.6855, 0.9377, 0.6896], ["O", 0.5345, 0.676, 0.7286], ["O", 0.8236, 0.5886, 0.5028], ["O", 0.3974, 0.8525, 0.85], ["Si", 0.2789, 0.3769, 0.6062], ["O", 0.0087, 0.1545, 0.5082], ["O", 0.9772, 0.4139, 0.5258], ["O", 0.3951, 0.5323, 0.7809], ["Hf", 0.3925, 0.212, 0.7863], ["O", 0.0557, 0.6425, 0.5157], ["O", 0.1891, 0.0753, 0.8743], ["O", 0.1084, 0.6029, 0.6906], ["O", 0.1204, 0.6222, 0.9882], ["Hf", 0.3541, 0.471, 0.9021], ["O", 0.278, 0.4746, 0.9543]]}, "structure_after_r2scan": {"lattice_angstrom": [[10.88, 0.0, 0.0], [0.0, 10.88, 0.0], [0.0, 0.0, 33.882]], "sites_fractional": [["Si", 0.0251, 0.0373, 0.4014], ["Si", 0.234, 0.2369, 0.4025], ["Si", 0.9707, 0.4814, 0.4062], ["Si", 0.2766, 0.7753, 0.403], ["Si", 0.4792, 0.9756, 0.392], ["Si", 0.7774, 0.2636, 0.401], ["Si", 0.5281, 0.525, 0.3989], ["Si", 0.7182, 0.7399, 0.3985], ["Si", 0.1221, 0.3816, 0.3654], ["Si", 0.371, 0.1306, 0.3606], ["Si", 0.1243, 0.8772, 0.3653], ["Si", 0.3746, 0.6264, 0.3626], ["Si", 0.6301, 0.3732, 0.3626], ["Si", 0.8805, 0.1287, 0.359], ["Si", 0.618, 0.868, 0.3538], ["Si", 0.8734, 0.6288, 0.365], ["Si", 0.0055, 0.256, 0.3207], ["Si", 0.247, 0.0001, 0.3216], ["Si", 0.0, 0.7513, 0.3234], ["Si", 0.2487, 0.5002, 0.3227], ["Si", 0.5016, 0.2525, 0.3216], ["Si", 0.7516, 0.0003, 0.3203], ["Si", 0.4927, 0.7425, 0.3179], ["Si", 0.7531, 0.5011, 0.322], ["Si", 0.125, 0.125, 0.281], ["Si", 0.375, 0.375, 0.281], ["Si", 0.125, 0.625, 0.281], ["Si", 0.375, 0.875, 0.281], ["Si", 0.625, 0.125, 0.281], ["Si", 0.875, 0.375, 0.281], ["Si", 0.625, 0.625, 0.281], ["Si", 0.875, 0.875, 0.281], ["Si", 0.0, 0.0, 0.2408], ["Si", 0.25, 0.25, 0.2408], ["Si", 0.0, 0.5, 0.2408], ["Si", 0.25, 0.75, 0.2408], ["Si", 0.5, 0.0, 0.2408], ["Si", 0.75, 0.25, 0.2408], ["Si", 0.5, 0.5, 0.2408], ["Si", 0.75, 0.75, 0.2408], ["Si", 0.125, 0.375, 0.2007], ["Si", 0.375, 0.125, 0.2007], ["Si", 0.125, 0.875, 0.2007], ["Si", 0.375, 0.625, 0.2007], ["Si", 0.625, 0.375, 0.2007], ["Si", 0.875, 0.125, 0.2007], ["Si", 0.625, 0.875, 0.2007], ["Si", 0.875, 0.625, 0.2007], ["Si", 0.0, 0.25, 0.1606], ["Si", 0.25, 0.0, 0.1606], ["Si", 0.0, 0.75, 0.1606], ["Si", 0.25, 0.5, 0.1606], ["Si", 0.5, 0.25, 0.1606], ["Si", 0.75, 0.0, 0.1606], ["Si", 0.5, 0.75, 0.1606], ["Si", 0.75, 0.5, 0.1606], ["Si", 0.125, 0.125, 0.1204], ["Si", 0.375, 0.375, 0.1204], ["Si", 0.125, 0.625, 0.1204], ["Si", 0.375, 0.875, 0.1204], ["Si", 0.625, 0.125, 0.1204], ["Si", 0.875, 0.375, 0.1204], ["Si", 0.625, 0.625, 0.1204], ["Si", 0.875, 0.875, 0.1204], ["Si", 0.0015, 0.999, 0.0794], ["Si", 0.2481, 0.2513, 0.0778], ["Si", 0.0001, 0.4969, 0.079], ["Si", 0.2571, 0.7453, 0.0812], ["Si", 0.4917, 0.0089, 0.0811], ["Si", 0.7575, 0.2406, 0.0814], ["Si", 0.5, 0.5006, 0.0801], ["Si", 0.7488, 0.7496, 0.0805], ["Si", 0.1246, 0.3734, 0.0353], ["Si", 0.3695, 0.127, 0.0357], ["Si", 0.1344, 0.8727, 0.043], ["Si", 0.3789, 0.6244, 0.0375], ["Si", 0.6303, 0.3691, 0.0455], ["Si", 0.8743, 0.1153, 0.0364], ["Si", 0.6172, 0.8796, 0.0452], ["Si", 0.8686, 0.6214, 0.0397], ["Si", 0.9737, 0.265, 0.997], ["Si", 0.2675, 0.9709, 0.9976], ["Si", 0.0226, 0.7302, 0.0074], ["Si", 0.2278, 0.5292, 0.9976], ["Si", 0.5284, 0.2368, 0.0029], ["Si", 0.712, 0.0121, 0.0011], ["Si", 0.4853, 0.7797, 0.0023], ["Si", 0.7652, 0.4675, 0.0027], ["O", 0.2332, 0.7309, 0.4469], ["O", 0.7273, 0.334, 0.8271], ["Si", 0.6515, 0.3638, 0.7868], ["Si", 0.2402, 0.5954, 0.6647], ["O", 0.9292, 0.7733, 0.6546], ["O", 0.0868, 0.9169, 0.5014], ["O", 0.5684, 0.0254, 0.4261], ["O", 0.7545, 0.1832, 0.4406], ["Si", 0.9694, 0.5372, 0.4979], ["O", 0.2202, 0.5656, 0.8467], ["O", 0.5351, 0.9562, 0.7014], ["O", 0.9437, 0.4287, 0.8768], ["O", 0.0177, 0.6952, 0.9038], ["O", 0.3523, 0.2752, 0.6242], ["O", 0.1225, 0.8673, 0.6104], ["O", 0.5468, 0.5819, 0.5358], ["O", 0.5831, 0.8429, 0.8982], ["O", 0.8446, 0.9748, 0.5068], ["O", 0.9406, 0.1994, 0.7755], ["O", 0.2119, 0.4756, 0.6375], ["Hf", 0.8582, 0.593, 0.7718], ["O", 0.1908, 0.014, 0.9585], ["Hf", 0.5525, 0.1805, 0.528], ["O", 0.9143, 0.4288, 0.7585], ["Hf", 0.0363, 0.5736, 0.8636], ["O", 0.7221, 0.2876, 0.7519], ["O", 0.3779, 0.6981, 0.8972], ["O", 0.8695, 0.3742, 0.4143], ["O", 0.707, 0.3039, 0.9141], ["O", 0.4705, 0.4609, 0.4378], ["O", 0.9875, 0.9547, 0.7948], ["O", 0.6232, 0.1276, 0.9903], ["Si", 0.0332, 0.9858, 0.6079], ["Si", 0.2763, 0.2247, 0.8601], ["O", 0.2963, 0.3536, 0.7427], ["O", 0.6845, 0.4927, 0.9626], ["O", 0.201, 0.0706, 0.7784], ["O", 0.6232, 0.0048, 0.5014], ["O", 0.5163, 0.8667, 0.7778], ["O", 0.5806, 0.7398, 0.9666], ["O", 0.1655, 0.5494, 0.768], ["O", 0.3798, 0.8812, 0.4121], ["O", 0.3741, 0.4819, 0.5804], ["O", 0.0624, 0.8567, 0.7171], ["Si", 0.4689, 0.8592, 0.7306], ["Hf", 0.8081, 0.8026, 0.6148], ["O", 0.1323, 0.1328, 0.4165], ["O", 0.4557, 0.0909, 0.7673], ["Hf", 0.8683, 0.1781, 0.6511], ["O", 0.7921, 0.7523, 0.9203], ["O", 0.1104, 0.0912, 0.5829], ["Hf", 0.565, 0.6755, 0.7816], ["O", 0.9081, 0.2596, 0.6004], ["O", 0.357, 0.9824, 0.6135], ["Si", 0.2428, 0.6241, 0.8024], ["Si", 0.4699, 0.7844, 0.8722], ["O", 0.4015, 0.1674, 0.8398], ["Hf", 0.0704, 0.0753, 0.9194], ["O", 0.2961, 0.7806, 0.5448], ["O", 0.6236, 0.632, 0.4148], ["Si", 0.984, 0.0176, 0.4922], ["O", 0.322, 0.8755, 0.7298], ["Hf", 0.8295, 0.2938, 0.8722], ["O", 0.3788, 0.8743, 0.985], ["O", 0.6872, 0.8626, 0.6515], ["O", 0.293, 0.2964, 0.4428], ["O", 0.696, 0.1009, 0.5623], ["Hf", 0.0525, 0.1258, 0.8128], ["Si", 0.8714, 0.2939, 0.7454], ["O", 0.5077, 0.3367, 0.7885], ["Si", 0.2895, 0.4983, 0.745], ["O", 0.5268, 0.4721, 0.9045], ["O", 0.6974, 0.0121, 0.8134], ["Hf", 0.2941, 0.1355, 0.5922], ["O", 0.9501, 0.0109, 0.4443], ["O", 0.9957, 0.0523, 0.6492], ["Si", 0.4659, 0.459, 0.5432], ["Hf", 0.708, 0.6585, 0.5386], ["O", 0.7565, 0.8309, 0.4347], ["Hf", 0.2909, 0.8219, 0.6012], ["O", 0.0064, 0.2076, 0.9534], ["O", 0.2153, 0.7675, 0.8006], ["O", 0.9667, 0.9328, 0.9071], ["O", 0.3914, 0.1324, 0.545], ["O", 0.7438, 0.7483, 0.7839], ["O", 0.5584, 0.3454, 0.5518], ["Hf", 0.8076, 0.9218, 0.779], ["O", 0.9034, 0.2656, 0.6998], ["O", 0.9534, 0.1585, 0.8647], ["Si", 0.9338, 0.799, 0.9249], ["O", 0.1867, 0.3207, 0.5757], ["O", 0.1974, 0.2648, 0.82], ["Hf", 0.0202, 0.2676, 0.5556], ["O", 0.8742, 0.3742, 0.9881], ["O", 0.905, 0.9397, 0.5881], ["O", 0.713, 0.0958, 0.6638], ["O", 0.6751, 0.5152, 0.7781], ["O", 0.9642, 0.8087, 0.9713], ["O", 0.7204, 0.941, 0.9582], ["Si", 0.725, 0.9806, 0.5372], ["Hf", 0.1805, 0.7637, 0.5012], ["Si", 0.6673, 0.8179, 0.9363], ["O", 0.5101, 0.2475, 0.4755], ["O", 0.5245, 0.695, 0.8375], ["O", 0.51, 0.3155, 0.9619], ["O", 0.9586, 0.6347, 0.8177], ["O", 0.7742, 0.6393, 0.59], ["O", 0.007, 0.5247, 0.4511], ["Hf", 0.7256, 0.0058, 0.451], ["O", 0.7053, 0.8419, 0.5543], ["Hf", 0.1719, 0.8981, 0.761], ["O", 0.3192, 0.5563, 0.7031], ["Si", 0.0049, 0.7403, 0.6939], ["O", 0.3764, 0.4252, 0.5059], ["Hf", 0.5133, 0.014, 0.816], ["Si", 0.6085, 0.3944, 0.9354], ["Si", 0.4128, 0.3539, 0.4649], ["O", 0.9134, 0.6751, 0.7251], ["O", 0.7663, 0.9519, 0.7239], ["O", 0.2973, 0.3434, 0.8865], ["O", 0.3188, 0.6933, 0.64], ["Si", 0.6753, 0.968, 0.6854], ["O", 0.5175, 0.7183, 0.726], ["O", 0.8307, 0.5932, 0.5027], ["O", 0.4156, 0.9064, 0.8512], ["Si", 0.2831, 0.3937, 0.6053], ["O", 0.0077, 0.1499, 0.5104], ["O", 0.9798, 0.4117, 0.5231], ["O", 0.3759, 0.5752, 0.7808], ["Hf", 0.3547, 0.2281, 0.781], ["O", 0.0652, 0.6378, 0.5158], ["O", 0.1907, 0.1136, 0.8768], ["O", 0.1107, 0.6454, 0.6802], ["O", 0.1187, 0.6297, 0.9889], ["Hf", 0.3545, 0.5155, 0.9016], ["O", 0.2825, 0.5011, 0.9536]]}, "definitions": "The barrier for holes is the channel's valence edge less the insulator's, and that for electrons is the insulator's conduction edge less the channel's. By our own rule, the glass's valence edge passes over one filled level for every 20 anions, which in oxides usually puts it 0.2 to 0.7 eV under the highest, and with nitrogen can put it further. Its conduction edge passes over up to as many empty levels that are spread over fewer than ten atoms.", "run_times": ["r²SCAN and HSE06 on the channel's crystal in our DFT code (8 atoms): 26 s on 16 vCPUs (Intel Xeon).", "melt, quench and vibrations of the glass with PET-MAD, 6 runs (108 atoms): 848 to 2,033 s each on 4 vCPUs (AMD EPYC, Intel Xeon).", "r²SCAN relaxation of the glass in our DFT code, 6 runs (108 atoms): 125 to 521 s each on 16 vCPUs (AMD EPYC, Intel Xeon).", "levels of the glass in our DFT code, once with HSE06 and twice with dielectric-dependent PBE0, 6 runs (108 atoms): 339 to 556 s each on 16 vCPUs (AMD EPYC).", "melt and quench of the insulator on the channel with PET-MAD, 10 runs (224 atoms): 469 to 1,367 s each on 16 vCPUs (AMD EPYC, Intel Xeon).", "r²SCAN relaxation of the stack in our DFT code, 10 runs (224 atoms): 156 to 368 s each on 16 vCPUs (AMD EPYC, Intel Xeon)."]}